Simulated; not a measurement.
{"material": "amorphous Al₂Hf₂O₇ on Si", "family": "amorphous insulators on silicon, germanium and other cubic channels", "design": {"channel": "Si", "host": "Al", "guest": "Hf", "share": 0.5, "nitrogen": 0}, "what": "one periodic stack of amorphous Al₂Hf₂O₇ and Si(001), with two interfaces", "formula": "Al22Hf22O93Si88", "method": "A stack is periodic, with two abrupt interfaces on Si(001), and has no native oxide, interlayer, hydrogen or fixed charge. The insulator has just enough extra anions to take the electrons of the faces' cut bonds. The insulator was melted and quenched between the faces by the learned potential PET-MAD, with every mass set to 25 u, under restraints that keep the channel whole, its back bonds free of anions, the anions apart and the film unpolarised. Then r²SCAN relaxed it for up to about eight steps at one k-point, with the channel's inner planes held, and lined up the two sides by the potentials at their atoms. The insulator's edges are medians over 6 cells of the glass alone, which PET-MAD quenched and r²SCAN relaxed. They are from PBE0 with 1/ε∞ of exact exchange, in one snapshot of PET-MAD's zero-point and 300 K vibrations. The channel's edges are HSE06's at r²SCAN's lattice, with the valence edge raised as spin–orbit coupling raises r²SCAN's. The code is our DFT code, but for the channel's lattice and spin–orbit shift and the glass's ε∞, which are VASP's.", "check_against_measurements": {"summary": "This method failed its check, against internal photoemission from one group on 12 channels and photoemission from seven groups on silicon. Between channels, a change in the insulator's conduction edge over the channel's valence edge was 0.68 eV off (root mean square), where 0.5 was allowed and predicting no change gives 0.70. A change of insulator was 0.69 eV off for electrons, against 0.64, and 0.87 for holes, against 0.92. Without silica, both were about twice as far off as predicting no change. Against internal photoemission, the conduction edges of insulators other than silica lay 0.5 eV too low on silicon, on average, and 0.5 eV too high on germanium. Barriers for holes were 0.7 eV too high on average, and Al₂O₃'s and HfO₂'s on silicon 0.9 to 2.3 eV too high. Nine of the alloy channels weren't compared, SiGe among them. The channel's gap, which the barrier for electrons subtracts, is unchecked, as are the density, the permittivity and the bonds.", "properties": {}}, "caveats": ["The potential feels no long-range field, and it sets where the ions near the interface end up, and so the interface's dipole. Melting eight pairs again in r²SCAN moved their mean barriers by up to 0.7 eV, and the standard errors leave that out.", "A stack has a gap if r²SCAN gives it over 0.3 eV at its one k-point. The others are averaged in, and the mean is unsound if they are the majority.", "By our own rule, a cell is partly crystallised if its cations' strongest Bragg peak is over half a perfect crystal's. Glassy ones have 0.15 to 0.4 of it, and some lie between.", "The hybrid's gaps of these glasses can miss those of real films by about 2 eV either way. Silica's is 9.9 eV against a measured 8.9 (Afanas'ev and Stesmans, 2000)."], "against_photoemission": "In this design's mean, the insulator's conduction edge over the channel's valence edge is 0.53 eV below one group's measured value, and the barrier for holes is 1.50 eV above one group's measured value.", "this_stack": {"electron_barrier_ev": 1.608, "hole_barrier_ev": null, "r2scan_gap_at_one_k_point_ev": 1.294}, "mean_of_all_stacks": {"electron_barrier_ev": 1.531, "hole_barrier_ev": null, "percent_with_a_gap": 100.0}, "partly_crystallised": false, "strongest_bragg_peak_of_the_cations": 0.204, "mean_atom_of_the_channel_faces": {"bonds_to_insulator_anions": 2.0, "bonds_to_insulator_cations": 0.0, "bonds_along_the_face": 0.0, "share_with_under_four_bonds": 0.0}, "largest_force_left_ev_angstrom": 0.085, "quench_ps": 14.1, "structure_from_learned_potential": {"lattice_angstrom": [[10.88, 0.0, 0.0], [0.0, 10.88, 0.0], [0.0, 0.0, 30.49]], "sites_fractional": [["Si", 0.0215, 0.0177, 0.445], ["Si", 0.2284, 0.2276, 0.4469], ["Si", 0.0097, 0.5198, 0.44], ["Si", 0.2162, 0.7235, 0.4475], ["Si", 0.5092, 0.0153, 0.4506], ["Si", 0.7135, 0.2287, 0.444], ["Si", 0.5151, 0.528, 0.4474], ["Si", 0.7264, 0.7313, 0.4456], ["Si", 0.1221, 0.3702, 0.4014], ["Si", 0.3739, 0.1238, 0.4034], ["Si", 0.1215, 0.8713, 0.4015], ["Si", 0.3694, 0.6279, 0.4032], ["Si", 0.6154, 0.3785, 0.4021], ["Si", 0.871, 0.1255, 0.4038], ["Si", 0.6204, 0.8789, 0.4036], ["Si", 0.8699, 0.6312, 0.3989], ["Si", 0.9954, 0.2489, 0.3571], ["Si", 0.2506, 0.9978, 0.3579], ["Si", 0.9974, 0.7522, 0.3556], ["Si", 0.2506, 0.4969, 0.3577], ["Si", 0.4957, 0.2493, 0.3573], ["Si", 0.7496, 0.9981, 0.358], ["Si", 0.4966, 0.7524, 0.3581], ["Si", 0.7481, 0.4975, 0.357], ["Si", 0.125, 0.125, 0.3122], ["Si", 0.375, 0.375, 0.3122], ["Si", 0.125, 0.625, 0.3122], ["Si", 0.375, 0.875, 0.3122], ["Si", 0.625, 0.125, 0.3122], ["Si", 0.875, 0.375, 0.3122], ["Si", 0.625, 0.625, 0.3122], ["Si", 0.875, 0.875, 0.3122], ["Si", 0.0, 0.0, 0.2676], ["Si", 0.25, 0.25, 0.2676], ["Si", 0.0, 0.5, 0.2676], ["Si", 0.25, 0.75, 0.2676], ["Si", 0.5, 0.0, 0.2676], ["Si", 0.75, 0.25, 0.2676], ["Si", 0.5, 0.5, 0.2676], ["Si", 0.75, 0.75, 0.2676], ["Si", 0.125, 0.375, 0.223], ["Si", 0.375, 0.125, 0.223], ["Si", 0.125, 0.875, 0.223], ["Si", 0.375, 0.625, 0.223], ["Si", 0.625, 0.375, 0.223], ["Si", 0.875, 0.125, 0.223], ["Si", 0.625, 0.875, 0.223], ["Si", 0.875, 0.625, 0.223], ["Si", 0.0, 0.25, 0.1784], ["Si", 0.25, 0.0, 0.1784], ["Si", 0.0, 0.75, 0.1784], ["Si", 0.25, 0.5, 0.1784], ["Si", 0.5, 0.25, 0.1784], ["Si", 0.75, 0.0, 0.1784], ["Si", 0.5, 0.75, 0.1784], ["Si", 0.75, 0.5, 0.1784], ["Si", 0.125, 0.125, 0.1338], ["Si", 0.375, 0.375, 0.1338], ["Si", 0.125, 0.625, 0.1338], ["Si", 0.375, 0.875, 0.1338], ["Si", 0.625, 0.125, 0.1338], ["Si", 0.875, 0.375, 0.1338], ["Si", 0.625, 0.625, 0.1338], ["Si", 0.875, 0.875, 0.1338], ["Si", 0.0016, 0.9988, 0.0898], ["Si", 0.2509, 0.2468, 0.0885], ["Si", 0.0004, 0.5003, 0.0872], ["Si", 0.2529, 0.7469, 0.0874], ["Si", 0.5001, 0.9991, 0.086], ["Si", 0.7495, 0.25, 0.0864], ["Si", 0.5078, 0.4911, 0.0895], ["Si", 0.7498, 0.7534, 0.0912], ["Si", 0.1233, 0.3669, 0.0433], ["Si", 0.3734, 0.1252, 0.0402], ["Si", 0.1253, 0.877, 0.0439], ["Si", 0.384, 0.6137, 0.0463], ["Si", 0.6259, 0.3722, 0.0381], ["Si", 0.8813, 0.1235, 0.0442], ["Si", 0.6286, 0.8671, 0.0431], ["Si", 0.8727, 0.6355, 0.0456], ["Si", 0.0152, 0.2294, 0.9949], ["Si", 0.2217, 0.0209, 0.9974], ["Si", 0.9812, 0.7755, 0.9988], ["Si", 0.2738, 0.4717, 0.0032], ["Si", 0.4756, 0.2651, 0.9913], ["Si", 0.7758, 0.9786, 0.0019], ["Si", 0.5211, 0.7183, 0.9997], ["Si", 0.7365, 0.5312, 0.9999], ["O", 0.9624, 0.8401, 0.7318], ["Hf", 0.5829, 0.3181, 0.6126], ["O", 0.1995, 0.5444, 0.9664], ["O", 0.4681, 0.7501, 0.5688], ["O", 0.2605, 0.0771, 0.6366], ["O", 0.9033, 0.1247, 0.7949], ["O", 0.5833, 0.4668, 0.7112], ["Al", 0.5325, 0.3872, 0.813], ["O", 0.7247, 0.3265, 0.6585], ["Al", 0.5937, 0.5517, 0.8894], ["O", 0.2158, 0.6898, 0.7995], ["O", 0.722, 0.0469, 0.9592], ["O", 0.2179, 0.4921, 0.5702], ["O", 0.2688, 0.27, 0.5792], ["O", 0.8779, 0.8789, 0.9778], ["Hf", 0.3353, 0.8383, 0.9105], ["O", 0.1927, 0.7935, 0.591], ["O", 0.5101, 0.2494, 0.5505], ["O", 0.4779, 0.6835, 0.8867], ["O", 0.0207, 0.6397, 0.7619], ["Hf", 0.5702, 0.8715, 0.6106], ["O", 0.9759, 0.7574, 0.8534], ["O", 0.6944, 0.1401, 0.8581], ["Al", 0.3409, 0.7479, 0.6832], ["O", 0.1417, 0.1045, 0.4619], ["O", 0.5908, 0.6894, 0.6404], ["Hf", 0.9124, 0.8609, 0.9009], ["O", 0.4378, 0.7832, 0.9641], ["O", 0.4182, 0.8675, 0.6537], ["O", 0.4496, 0.9482, 0.4925], ["O", 0.9854, 0.7132, 0.6194], ["O", 0.4912, 0.468, 0.5911], ["O", 0.0607, 0.1688, 0.7007], ["O", 0.4539, 0.755, 0.8083], ["O", 0.7526, 0.2821, 0.4938], ["Al", 0.4078, 0.1511, 0.769], ["O", 0.8022, 0.6966, 0.6833], ["Hf", 0.0699, 0.0846, 0.5403], ["Al", 0.175, 0.3158, 0.8204], ["O", 0.0538, 0.1911, 0.6017], ["Al", 0.1227, 0.6175, 0.9262], ["O", 0.1143, 0.6163, 0.4585], ["O", 0.7363, 0.285, 0.5772], ["O", 0.6841, 0.6514, 0.853], ["Hf", 0.8258, 0.9049, 0.5376], ["Al", 0.9019, 0.3421, 0.5128], ["O", 0.3733, 0.3739, 0.9809], ["O", 0.2928, 0.2676, 0.7844], ["Hf", 0.8744, 0.3899, 0.6184], ["O", 0.0407, 0.9608, 0.6602], ["Hf", 0.5911, 0.8164, 0.8532], ["O", 0.518, 0.2001, 0.9451], ["Al", 0.8884, 0.6916, 0.7339], ["O", 0.3386, 0.6311, 0.636], ["Hf", 0.6236, 0.6627, 0.708], ["O", 0.4572, 0.4827, 0.4935], ["Al", 0.0567, 0.8594, 0.6154], ["O", 0.5777, 0.8301, 0.7282], ["O", 0.2021, 0.4683, 0.837], ["O", 0.9553, 0.2784, 0.9496], ["Hf", 0.1464, 0.7843, 0.7481], ["O", 0.6861, 0.4287, 0.8023], ["O", 0.6251, 0.6199, 0.9765], ["O", 0.1763, 0.7137, 0.6853], ["O", 0.601, 0.9442, 0.8034], ["O", 0.4358, 0.6434, 0.7125], ["O", 0.4545, 0.9951, 0.5825], ["Al", 0.4511, 0.8834, 0.7709], ["O", 0.9856, 0.2106, 0.5094], ["Hf", 0.1614, 0.6178, 0.6203], ["Al", 0.9769, 0.1428, 0.8489], ["O", 0.4288, 0.487, 0.784], ["O", 0.526, 0.0634, 0.733], ["O", 0.7145, 0.0407, 0.5419], ["Hf", 0.3563, 0.6044, 0.8368], ["O", 0.2609, 0.9515, 0.9533], ["O", 0.6251, 0.6259, 0.4586], ["Al", 0.1232, 0.3541, 0.5883], ["O", 0.14, 0.1606, 0.8385], ["O", 0.927, 0.2958, 0.8545], ["Hf", 0.1962, 0.2858, 0.7272], ["O", 0.1203, 0.1256, 0.9832], ["Al", 0.4738, 0.6232, 0.6062], ["O", 0.4934, 0.9403, 0.8919], ["Al", 0.4215, 0.4901, 0.727], ["O", 0.7416, 0.249, 0.7514], ["Hf", 0.4173, 0.0494, 0.6731], ["O", 0.7471, 0.6655, 0.7628], ["O", 0.2479, 0.0378, 0.5478], ["O", 0.9806, 0.9489, 0.5742], ["Hf", 0.9674, 0.0224, 0.7382], ["O", 0.0675, 0.3341, 0.7747], ["O", 0.9698, 0.3906, 0.5623], ["Al", 0.8234, 0.6931, 0.6254], ["O", 0.2793, 0.2959, 0.4906], ["Al", 0.6605, 0.1917, 0.5325], ["O", 0.3235, 0.8524, 0.7319], ["O", 0.796, 0.5414, 0.6098], ["O", 0.2376, 0.9158, 0.8642], ["Al", 0.2145, 0.014, 0.8218], ["O", 0.1151, 0.9661, 0.7758], ["O", 0.6193, 0.9938, 0.6569], ["O", 0.7546, 0.814, 0.5917], ["Al", 0.3475, 0.1267, 0.5874], ["O", 0.4661, 0.1929, 0.6341], ["O", 0.6086, 0.1303, 0.4672], ["Hf", 0.0595, 0.6088, 0.8296], ["O", 0.7358, 0.8847, 0.8879], ["O", 0.0178, 0.5328, 0.8948], ["O", 0.2345, 0.6748, 0.8887], ["Al", 0.1038, 0.1039, 0.6485], ["Al", 0.7168, 0.3714, 0.7144], ["O", 0.8995, 0.5132, 0.8185], ["O", 0.8464, 0.4978, 0.9671], ["O", 0.9724, 0.9691, 0.4935], ["Al", 0.6472, 0.9675, 0.7121], ["Hf", 0.3646, 0.3896, 0.5386], ["O", 0.0599, 0.4425, 0.6351], ["O", 0.481, 0.4621, 0.8615], ["O", 0.3616, 0.0161, 0.7959], ["O", 0.0301, 0.7414, 0.948], ["O", 0.7785, 0.7907, 0.4908], ["Hf", 0.8805, 0.3469, 0.7859], ["O", 0.3198, 0.1497, 0.7172], ["O", 0.926, 0.4605, 0.4774], ["O", 0.2586, 0.7799, 0.4941], ["O", 0.7812, 0.0093, 0.737], ["Hf", 0.6878, 0.1103, 0.7942], ["Hf", 0.8841, 0.4096, 0.91], ["O", 0.8533, 0.4459, 0.7293], ["O", 0.7088, 0.4451, 0.9], ["O", 0.9624, 0.0202, 0.8836], ["Hf", 0.3422, 0.8721, 0.5409], ["Al", 0.7521, 0.5733, 0.8101], ["O", 0.5299, 0.2288, 0.7972], ["Hf", 0.612, 0.075, 0.9106], ["O", 0.2987, 0.414, 0.7032]]}, "structure_after_r2scan": {"lattice_angstrom": [[10.88, 0.0, 0.0], [0.0, 10.88, 0.0], [0.0, 0.0, 30.49]], "sites_fractional": [["Si", 0.0223, 0.0213, 0.4437], ["Si", 0.2313, 0.2286, 0.4472], ["Si", 0.0114, 0.5233, 0.4413], ["Si", 0.2186, 0.7256, 0.4472], ["Si", 0.5136, 0.0173, 0.4504], ["Si", 0.7187, 0.23, 0.4442], ["Si", 0.518, 0.5301, 0.4474], ["Si", 0.729, 0.7317, 0.4455], ["Si", 0.1227, 0.372, 0.403], ["Si", 0.3762, 0.125, 0.4037], ["Si", 0.1221, 0.8721, 0.4016], ["Si", 0.3713, 0.6288, 0.4034], ["Si", 0.6178, 0.3796, 0.4028], ["Si", 0.8731, 0.1283, 0.4028], ["Si", 0.6228, 0.8793, 0.404], ["Si", 0.8719, 0.6314, 0.3993], ["Si", 0.9984, 0.2519, 0.3569], ["Si", 0.2516, 0.9989, 0.3578], ["Si", 0.9982, 0.7523, 0.3554], ["Si", 0.2511, 0.4975, 0.358], ["Si", 0.4978, 0.2503, 0.3573], ["Si", 0.7504, 0.9986, 0.3577], ["Si", 0.4978, 0.753, 0.3579], ["Si", 0.7496, 0.4986, 0.357], ["Si", 0.125, 0.125, 0.3122], ["Si", 0.375, 0.375, 0.3122], ["Si", 0.125, 0.625, 0.3122], ["Si", 0.375, 0.875, 0.3122], ["Si", 0.625, 0.125, 0.3122], ["Si", 0.875, 0.375, 0.3122], ["Si", 0.625, 0.625, 0.3122], ["Si", 0.875, 0.875, 0.3122], ["Si", 0.0, 0.0, 0.2676], ["Si", 0.25, 0.25, 0.2676], ["Si", 0.0, 0.5, 0.2676], ["Si", 0.25, 0.75, 0.2676], ["Si", 0.5, 0.0, 0.2676], ["Si", 0.75, 0.25, 0.2676], ["Si", 0.5, 0.5, 0.2676], ["Si", 0.75, 0.75, 0.2676], ["Si", 0.125, 0.375, 0.223], ["Si", 0.375, 0.125, 0.223], ["Si", 0.125, 0.875, 0.223], ["Si", 0.375, 0.625, 0.223], ["Si", 0.625, 0.375, 0.223], ["Si", 0.875, 0.125, 0.223], ["Si", 0.625, 0.875, 0.223], ["Si", 0.875, 0.625, 0.223], ["Si", 0.0, 0.25, 0.1784], ["Si", 0.25, 0.0, 0.1784], ["Si", 0.0, 0.75, 0.1784], ["Si", 0.25, 0.5, 0.1784], ["Si", 0.5, 0.25, 0.1784], ["Si", 0.75, 0.0, 0.1784], ["Si", 0.5, 0.75, 0.1784], ["Si", 0.75, 0.5, 0.1784], ["Si", 0.125, 0.125, 0.1338], ["Si", 0.375, 0.375, 0.1338], ["Si", 0.125, 0.625, 0.1338], ["Si", 0.375, 0.875, 0.1338], ["Si", 0.625, 0.125, 0.1338], ["Si", 0.875, 0.375, 0.1338], ["Si", 0.625, 0.625, 0.1338], ["Si", 0.875, 0.875, 0.1338], ["Si", 0.0013, 0.9987, 0.0902], ["Si", 0.2508, 0.2468, 0.0888], ["Si", 0.0011, 0.4999, 0.0878], ["Si", 0.2534, 0.7463, 0.0882], ["Si", 0.5007, 0.999, 0.0866], ["Si", 0.7497, 0.2498, 0.0869], ["Si", 0.5074, 0.4911, 0.0897], ["Si", 0.7504, 0.7536, 0.0913], ["Si", 0.1231, 0.3679, 0.0436], ["Si", 0.3742, 0.1244, 0.041], ["Si", 0.1262, 0.8759, 0.0447], ["Si", 0.3832, 0.6144, 0.0469], ["Si", 0.6269, 0.3721, 0.0388], ["Si", 0.8813, 0.1246, 0.0445], ["Si", 0.6283, 0.8679, 0.0432], ["Si", 0.8751, 0.6354, 0.0464], ["Si", 0.0172, 0.2286, 0.9961], ["Si", 0.222, 0.0204, 0.9992], ["Si", 0.9819, 0.7759, 0.9999], ["Si", 0.2746, 0.4722, 0.0041], ["Si", 0.4759, 0.266, 0.9934], ["Si", 0.7765, 0.9787, 0.003], ["Si", 0.522, 0.7172, 0.0012], ["Si", 0.7383, 0.5311, 0.0018], ["O", 0.9681, 0.8456, 0.7322], ["Hf", 0.5894, 0.3208, 0.6117], ["O", 0.2013, 0.5449, 0.9667], ["O", 0.474, 0.7535, 0.5689], ["O", 0.2662, 0.0787, 0.6376], ["O", 0.9083, 0.1256, 0.7964], ["O", 0.5888, 0.4691, 0.7117], ["Al", 0.5362, 0.3903, 0.8123], ["O", 0.7275, 0.3238, 0.6591], ["Al", 0.5975, 0.5524, 0.8883], ["O", 0.2188, 0.6926, 0.7999], ["O", 0.723, 0.0458, 0.9597], ["O", 0.2215, 0.4915, 0.5709], ["O", 0.2753, 0.271, 0.5802], ["O", 0.8793, 0.8798, 0.979], ["Hf", 0.338, 0.8404, 0.9119], ["O", 0.1994, 0.7914, 0.5906], ["O", 0.5189, 0.2539, 0.5499], ["O", 0.482, 0.6836, 0.8869], ["O", 0.0231, 0.6451, 0.7623], ["Hf", 0.5774, 0.8748, 0.6099], ["O", 0.9792, 0.7591, 0.8549], ["O", 0.6964, 0.141, 0.859], ["Al", 0.3457, 0.7505, 0.6831], ["O", 0.1451, 0.1034, 0.4621], ["O", 0.5968, 0.6926, 0.6404], ["Hf", 0.9161, 0.8638, 0.9022], ["O", 0.44, 0.7807, 0.9646], ["O", 0.4243, 0.8696, 0.6541], ["O", 0.4561, 0.9522, 0.4934], ["O", 0.9921, 0.7107, 0.619], ["O", 0.497, 0.4707, 0.5913], ["O", 0.0661, 0.1662, 0.7007], ["O", 0.4561, 0.7577, 0.809], ["O", 0.7624, 0.2798, 0.4941], ["Al", 0.4116, 0.1538, 0.7684], ["O", 0.8078, 0.7044, 0.6832], ["Hf", 0.0752, 0.0863, 0.5384], ["Al", 0.1785, 0.3179, 0.8199], ["O", 0.06, 0.1892, 0.6013], ["Al", 0.125, 0.619, 0.9267], ["O", 0.1167, 0.6196, 0.4597], ["O", 0.7438, 0.2837, 0.5777], ["O", 0.6869, 0.6532, 0.8521], ["Hf", 0.83, 0.9058, 0.537], ["Al", 0.9079, 0.3475, 0.514], ["O", 0.3739, 0.3741, 0.982], ["O", 0.2953, 0.2689, 0.7838], ["Hf", 0.8812, 0.3888, 0.6208], ["O", 0.0476, 0.9576, 0.6579], ["Hf", 0.5937, 0.8183, 0.8543], ["O", 0.52, 0.2012, 0.9471], ["Al", 0.893, 0.6988, 0.7336], ["O", 0.3451, 0.6337, 0.636], ["Hf", 0.629, 0.6657, 0.7077], ["O", 0.4588, 0.4857, 0.4936], ["Al", 0.0622, 0.8574, 0.6133], ["O", 0.5823, 0.8322, 0.729], ["O", 0.2043, 0.4702, 0.8367], ["O", 0.9586, 0.2786, 0.9505], ["Hf", 0.1512, 0.7868, 0.7482], ["O", 0.6897, 0.4321, 0.8017], ["O", 0.6276, 0.6203, 0.9788], ["O", 0.1824, 0.713, 0.6861], ["O", 0.6031, 0.9455, 0.8042], ["O", 0.4416, 0.6468, 0.7125], ["O", 0.4584, 0.9984, 0.5837], ["Al", 0.4556, 0.8854, 0.7713], ["O", 0.0025, 0.2233, 0.5104], ["Hf", 0.1683, 0.6167, 0.6205], ["Al", 0.9816, 0.1458, 0.8501], ["O", 0.4322, 0.4902, 0.7836], ["O", 0.5319, 0.0659, 0.7332], ["O", 0.7175, 0.0399, 0.5441], ["Hf", 0.3597, 0.6067, 0.8368], ["O", 0.2614, 0.949, 0.9552], ["O", 0.628, 0.6272, 0.4598], ["Al", 0.1277, 0.353, 0.5886], ["O", 0.1446, 0.1636, 0.8392], ["O", 0.931, 0.2986, 0.8547], ["Hf", 0.2009, 0.2883, 0.7262], ["O", 0.1212, 0.1244, 0.9841], ["Al", 0.4802, 0.6261, 0.6059], ["O", 0.4971, 0.9409, 0.894], ["Al", 0.4266, 0.4934, 0.7265], ["O", 0.7457, 0.2499, 0.7523], ["Hf", 0.4252, 0.052, 0.6726], ["O", 0.7528, 0.6673, 0.7622], ["O", 0.2512, 0.0376, 0.5484], ["O", 0.9876, 0.9464, 0.5722], ["Hf", 0.9721, 0.0268, 0.7399], ["O", 0.0719, 0.335, 0.7741], ["O", 0.9725, 0.3941, 0.5644], ["Al", 0.8296, 0.6937, 0.6254], ["O", 0.2834, 0.2937, 0.4915], ["Al", 0.6675, 0.1917, 0.5326], ["O", 0.328, 0.8536, 0.7324], ["O", 0.8007, 0.5398, 0.6132], ["O", 0.2447, 0.9198, 0.8647], ["Al", 0.2199, 0.0176, 0.8222], ["O", 0.1201, 0.9697, 0.7769], ["O", 0.6261, 0.9936, 0.6572], ["O", 0.7615, 0.8141, 0.5917], ["Al", 0.3486, 0.126, 0.588], ["O", 0.4738, 0.1958, 0.6342], ["O", 0.6148, 0.1311, 0.4677], ["Hf", 0.0626, 0.6116, 0.8301], ["O", 0.7404, 0.8832, 0.8882], ["O", 0.0204, 0.5339, 0.8952], ["O", 0.2365, 0.6762, 0.8891], ["Al", 0.1079, 0.1015, 0.648], ["Al", 0.7207, 0.3708, 0.7144], ["O", 0.9036, 0.5154, 0.8181], ["O", 0.8451, 0.4954, 0.9677], ["O", 0.969, 0.9783, 0.4925], ["Al", 0.6534, 0.969, 0.7126], ["Hf", 0.3704, 0.3894, 0.5384], ["O", 0.0672, 0.4368, 0.6371], ["O", 0.4843, 0.4631, 0.861], ["O", 0.3661, 0.0193, 0.7956], ["O", 0.0312, 0.7414, 0.949], ["O", 0.783, 0.791, 0.4907], ["Hf", 0.885, 0.349, 0.7858], ["O", 0.3275, 0.1545, 0.7166], ["O", 0.9276, 0.4701, 0.4802], ["O", 0.2636, 0.7824, 0.4938], ["O", 0.7856, 0.0112, 0.7387], ["Hf", 0.6901, 0.1114, 0.7952], ["Hf", 0.8876, 0.4107, 0.9112], ["O", 0.8594, 0.4432, 0.7281], ["O", 0.7134, 0.4474, 0.8991], ["O", 0.9659, 0.0227, 0.8848], ["Hf", 0.3474, 0.8733, 0.5404], ["Al", 0.7567, 0.5759, 0.8096], ["O", 0.5327, 0.2317, 0.797], ["Hf", 0.6128, 0.078, 0.9118], ["O", 0.3026, 0.4182, 0.7033]]}, "definitions": "The barrier for holes is the channel's valence edge less the insulator's, and that for electrons is the insulator's conduction edge less the channel's. By our own rule, the glass's valence edge passes over one filled level for every 20 anions, which in oxides usually puts it 0.2 to 0.7 eV under the highest, and with nitrogen can put it further. Its conduction edge passes over up to as many empty levels that are spread over fewer than ten atoms.", "notes_on_the_results": {"why_null": "The main method's barriers for holes are left null, as their mean misses the measurements on this pair by over 1 eV. So are any other method's that miss by as much, and any estimate that is made from them."}, "run_times": ["r²SCAN and HSE06 on the channel's crystal in our DFT code (8 atoms): 26 s on 16 vCPUs (Intel Xeon).", "melt, quench and vibrations of the glass with PET-MAD, 6 runs (110 atoms): 1,183 to 3,055 s each on 4 vCPUs (AMD EPYC, Intel Xeon).", "r²SCAN relaxation of the glass in our DFT code, 6 runs (110 atoms): 103 to 421 s each on 16 vCPUs (AMD EPYC, Intel Xeon).", "levels of the glass in our DFT code, once with HSE06 and twice with dielectric-dependent PBE0, 6 runs (110 atoms): 289 to 497 s each on 16 vCPUs (AMD EPYC).", "melt and quench of the insulator on the channel with PET-MAD, 10 runs (225 atoms): 495 to 1,260 s each on 16 vCPUs (AMD EPYC, Intel Xeon).", "r²SCAN relaxation of the stack in our DFT code, 10 runs (225 atoms): 121 to 373 s each on 16 vCPUs (AMD EPYC, Intel Xeon)."]}